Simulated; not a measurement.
{"formula": "C12H8Cu3N14O6", "space_group": "P-1", "property": "orbital make-up of the electronic states", "method": {"name": "r²SCAN+rVV10, with Löwdin's projections of the states", "program": "our DFT code", "known_error": "In our tests on 61 crystals, our DFT code and VASP agreed within 0.05 eV on a centre and 1 point on a share nine times in ten, but another choice of orbitals often changes a share by 10 to 60% of itself, and typically moves a centre by 0.1 eV, or by 0.3 for an early metal's d and 0.7 for a metal's p."}, "notes": ["Our DFT code projects the states on free atoms' orbitals, made orthogonal by Löwdin's method, and our own script averages over energy, so counts and shares are approximate.", "A shell's centre is the mean energy of the middle 80% of its filled states, over all its element's atoms, and its marks are the means around their 10% and 90% points. Its count includes its share of the bonds, so a formally empty shell has one too.", "What a shell has below the lowest energy that is counted, as in the 2s bands of N, O and F, is left out, so its count can be short.", "Energies are from the valence-band top, and states are counted down to −12 eV. A shell may have gaps between its marks, so its centre is a mean and needn't be a level. Weight in a distant band can pull a mark far out, and the centre too.", "The shares of the highest filled and the lowest empty state are means over any states that are degenerate with them. Those within 0.3 eV can differ, since a flatter band nearby can outweigh that state.", "The rest of the states lies in shells that aren't named, such as most elements' outer s, or in no orbital, as between the atoms. Most metals' empty p shells aren't projected on, so their neighbours' counts and shares take in part of that weight.", "The remaining notes are on the crystal's structure and ground state.", "r²SCAN makes azides too stable beside N₂. So an azide can seem stable though the real one would release energy by giving off N₂.", "Without a U, the gap in r²SCAN+rVV10 of a compound with moments on an open d shell can be several times too narrow.", "r²SCAN+rVV10 can choose the wrong magnetic order, or give one to a crystal that really has none."], "caution": "The crystal's structure or ground state is in some doubt; see the notes after the results.", "structure": {"cell": {"a": 5.18, "b": 10.263, "c": 10.386, "alpha": 115.98, "beta": 102.43, "gamma": 93.64}, "sites": [["Cu", "1a", 0, 0, 0], ["Cu", "2i", 0.4866, 0.8026, 0.9033], ["C", "2i", 0.0583, 0.344, 0.2589], ["C", "2i", 0.031, 0.2593, 0.5378], ["C", "2i", 0.0478, 0.5143, 0.7053], ["C", "2i", 0.0816, 0.6142, 0.4228], ["C", "2i", 0.2709, 0.2623, 0.6307], ["C", "2i", 0.3916, 0.3898, 0.7593], ["O", "2i", 0.1129, 0.7763, 0.7987], ["O", "2i", 0.3045, 0.3519, 0.2933], ["O", "2i", 0.4058, 0.6287, 0.922], ["N", "2i", 0.035, 0.6868, 0.1095], ["N", "2i", 0.0611, 0.2272, 0.9161], ["N", "2i", 0.1684, 0.1349, 0.9392], ["N", "2i", 0.2812, 0.5121, 0.7939], ["N", "2i", 0.371, 0.0249, 0.1181], ["N", "2i", 0.4079, 0.028, 0.2387], ["N", "2i", 0.4441, 0.0258, 0.3501], ["H", "2i", 0.0655, 0.8396, 0.5642], ["H", "2i", 0.2691, 0.6107, 0.491], ["H", "2i", 0.3668, 0.1667, 0.6047], ["H", "2i", 0.4259, 0.5984, 0.1598]], "relaxed_in": "r²SCAN+rVV10", "starting_structure": "a measured one from the Crystallography Open Database"}, "values": {"filled_shells": {"Cu 3d": {"electrons_per_atom": 9.3, "centre_eV": -2.3, "lower_mark_eV": -4.6, "upper_mark_eV": -0.7}, "C 2p": {"electrons_per_atom": 2.5, "centre_eV": -5.65, "lower_mark_eV": -9.8, "upper_mark_eV": -2.0}, "O 2p": {"electrons_per_atom": 4.7, "centre_eV": -4.02, "lower_mark_eV": -8.3, "upper_mark_eV": -1.1}, "N 2p": {"electrons_per_atom": 3.1, "centre_eV": -5.55, "lower_mark_eV": -8.6, "upper_mark_eV": -0.9}, "H 1s": {"electrons_per_atom": 0.7, "centre_eV": -6.38, "lower_mark_eV": -9.9, "upper_mark_eV": -4.4}}, "shares_within_0.3_eV_of_the_valence_band_top_percent": {"N 2p": 54, "Cu 3d": 25, "O 2p": 13, "C 2p": 4, "the rest": 4}, "shares_within_0.3_eV_of_the_conduction_band_bottom_percent": {"Cu 3d": 50, "N 2p": 30, "O 2p": 9, "C 2p": 5, "the rest": 6}, "shares_of_the_highest_filled_state_percent": {"N 2p": 59, "Cu 3d": 22, "O 2p": 11, "C 2p": 5, "the rest": 2}, "shares_of_the_lowest_empty_state_percent": {"N 2p": 50, "Cu 3d": 42, "O 2p": 2, "C 2p": 1, "the rest": 4}, "other_spins_edge_below_the_valence_band_top_eV": 0.32, "other_spins_edge_above_the_conduction_band_bottom_eV": 1.33, "top_and_bottom_have_opposite_spins": true}, "ground_state": {"method": "r²SCAN+rVV10", "program": "our DFT code", "energy_above_hull_meV_per_atom": 440, "magnetic_order": "ferromagnetic", "kind_of_order_is_decided_in_this_method": false}, "notes_on_the_results": {"notes": ["The remaining notes are on the crystal's structure and ground state.", "Its volume ends 6% smaller than in the measured structure from which it began. The calculation leaves out thermal and zero-point expansion.", "The magnetic order is undecided, since the lowest states are too close to rank with confidence.", "The gap depends on the order: in r²SCAN+rVV10 and on the same k-points, another state, with opposed spins and no net moment, has a gap that is 0.06 eV wider."]}, "run_times": {"this_property": ["Our DFT code, r²SCAN+rVV10 single point with density of states (43 atoms, 45 k-points, 462-point k-mesh for the density of states, spin-polarised): 13 min on 16 vCPUs (Intel Xeon)."]}}